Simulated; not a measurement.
{"material": "amorphous Sc₀.₆Zr₀.₄O₁.₇ on SiGe", "family": "amorphous insulators on silicon, germanium and other cubic channels", "design": {"channel": "SiGe", "host": "Sc", "guest": "Zr", "share": 0.4, "nitrogen": 0}, "what": "one cell of amorphous Sc₀.₆Zr₀.₄O₁.₇", "formula": "Sc24Zr16O68", "method": "Quenched from the melt with the learned potential PET-MAD, which also gave the vibrations, and relaxed with its cell in r²SCAN (our DFT code). The gap with vibrations is from one snapshot, so its difference from the gap at rest is noisy. A gap is at Γ. It passes over one filled level for every 20 anions, and up to as many empty ones that are spread over fewer than ten atoms. The optical permittivity is from r²SCAN in VASP.", "check_against_measurements": {"summary": "This method failed its check, against internal photoemission from one group on 12 channels and photoemission from seven groups on silicon. Between channels, a change in the insulator's conduction edge over the channel's valence edge was 0.68 eV off (root mean square), where 0.5 was allowed and predicting no change gives 0.70. A change of insulator was 0.69 eV off for electrons, against 0.64, and 0.87 for holes, against 0.92. Without silica, both were about twice as far off as predicting no change. Against internal photoemission, the conduction edges of insulators other than silica lay 0.5 eV too low on silicon, on average, and 0.5 eV too high on germanium. Barriers for holes were 0.7 eV too high on average, and Al₂O₃'s and HfO₂'s on silicon 0.9 to 2.3 eV too high. Nine of the alloy channels weren't compared, SiGe among them. The channel's gap, which the barrier for electrons subtracts, is unchecked, as are the density, the permittivity and the bonds.", "properties": {}}, "caveats": ["By our own rule, a cell is partly crystallised if its cations' strongest Bragg peak is over half a perfect crystal's. Glassy ones have 0.15 to 0.4 of it, and some lie between.", "The hybrid's gaps of these glasses can miss those of real films by about 2 eV either way. Silica's is 9.9 eV against a measured 8.9 (Afanas'ev and Stesmans, 2000)."], "quench_ps": 13.8, "partly_crystallised": false, "density_g_cm3": 4.552, "optical_permittivity_zz": 4.492, "gap_ev": {"r2scan": 4.179, "hse06": 5.314, "dielectric_dependent_pbe0": 5.815, "dielectric_dependent_pbe0_with_vibrations": 5.659}, "cations": {"Sc": {"anions_around": 6.292, "median_bond_angstrom": 2.126}, "Zr": {"anions_around": 6.562, "median_bond_angstrom": 2.146}}, "largest_force_left_ev_angstrom": 0.041, "structure_from_learned_potential": {"lattice_angstrom": [[10.968, 0.0, 0.0], [0.0, 10.968, 0.0], [0.0, 0.0, 10.968]], "sites_fractional": [["Zr", 0.8772, 0.3584, 0.4153], ["O", 0.4311, 0.3881, 0.0223], ["O", 0.1271, 0.9668, 0.6408], ["Zr", 0.8828, 0.5633, 0.6818], ["Sc", 0.759, 0.5574, 0.9446], ["Zr", 0.0559, 0.8362, 0.2196], ["O", 0.6237, 0.1197, 0.2579], ["Sc", 0.0276, 0.6789, 0.9716], ["Sc", 0.7508, 0.8128, 0.771], ["O", 0.1789, 0.0461, 0.4198], ["Sc", 0.0154, 0.1077, 0.3558], ["O", 0.7043, 0.5392, 0.6048], ["O", 0.662, 0.984, 0.7057], ["Sc", 0.8524, 0.5709, 0.2214], ["Sc", 0.3198, 0.9478, 0.3304], ["Sc", 0.2857, 0.818, 0.94], ["Zr", 0.2035, 0.6177, 0.7141], ["O", 0.8928, 0.0236, 0.4872], ["Sc", 0.9912, 0.8668, 0.5716], ["O", 0.6724, 0.3964, 0.0232], ["O", 0.1856, 0.9662, 0.1878], ["O", 0.5045, 0.1509, 0.9878], ["O", 0.2409, 0.2914, 0.5728], ["Zr", 0.1819, 0.3507, 0.3716], ["O", 0.3878, 0.8483, 0.4857], ["O", 0.3919, 0.0896, 0.2138], ["Sc", 0.5473, 0.3137, 0.9031], ["O", 0.0551, 0.4981, 0.7061], ["O", 0.3664, 0.5824, 0.6136], ["O", 0.7992, 0.2845, 0.5669], ["O", 0.3647, 0.6647, 0.8482], ["O", 0.8431, 0.7392, 0.6097], ["O", 0.5853, 0.7711, 0.638], ["O", 0.529, 0.6458, 0.3723], ["Zr", 0.8016, 0.0998, 0.6327], ["O", 0.4631, 0.8607, 0.2165], ["O", 0.9295, 0.5248, 0.495], ["O", 0.9453, 0.8127, 0.0671], ["O", 0.1199, 0.7077, 0.5795], ["Sc", 0.1123, 0.3226, 0.7472], ["O", 0.6444, 0.869, 0.421], ["O", 0.5315, 0.4496, 0.7745], ["O", 0.8964, 0.9502, 0.7226], ["Zr", 0.1198, 0.0919, 0.0774], ["Sc", 0.8377, 0.9639, 0.0596], ["O", 0.2271, 0.4121, 0.1874], ["O", 0.3985, 0.5998, 0.1153], ["Zr", 0.0495, 0.3938, 0.0981], ["O", 0.2578, 0.1947, 0.0158], ["Sc", 0.0518, 0.0313, 0.795], ["O", 0.0423, 0.3225, 0.9199], ["O", 0.8118, 0.4304, 0.8063], ["Sc", 0.6662, 0.3702, 0.6581], ["O", 0.9981, 0.4302, 0.2796], ["O", 0.2423, 0.7565, 0.3162], ["Zr", 0.5279, 0.9487, 0.5652], ["O", 0.3422, 0.281, 0.3468], ["O", 0.0346, 0.265, 0.4538], ["O", 0.2604, 0.4396, 0.7901], ["O", 0.6528, 0.0927, 0.5015], ["O", 0.8864, 0.6699, 0.8395], ["O", 0.7256, 0.9094, 0.9258], ["Sc", 0.3619, 0.2679, 0.1591], ["O", 0.9472, 0.999, 0.2169], ["O", 0.5273, 0.33, 0.5432], ["O", 0.1932, 0.98, 0.9225], ["O", 0.0382, 0.6466, 0.232], ["O", 0.4283, 0.2369, 0.7794], ["Sc", 0.6303, 0.05, 0.8753], ["Sc", 0.0578, 0.637, 0.422], ["Sc", 0.3249, 0.5119, 0.949], ["Zr", 0.7233, 0.2628, 0.1772], ["O", 0.6505, 0.6708, 0.854], ["O", 0.8884, 0.2956, 0.0868], ["Sc", 0.746, 0.0146, 0.3539], ["Zr", 0.3462, 0.0973, 0.8731], ["O", 0.1553, 0.5371, 0.0162], ["Sc", 0.6944, 0.6946, 0.5002], ["O", 0.3896, 0.0067, 0.6995], ["Sc", 0.5173, 0.6338, 0.7413], ["O", 0.44, 0.9407, 0.9535], ["O", 0.1856, 0.7562, 0.0777], ["O", 0.1423, 0.7391, 0.8365], ["Sc", 0.3876, 0.3742, 0.6576], ["Zr", 0.8639, 0.2508, 0.9062], ["O", 0.7783, 0.6931, 0.3335], ["Sc", 0.5486, 0.4865, 0.1421], ["O", 0.4141, 0.074, 0.4687], ["O", 0.9674, 0.0776, 0.9648], ["O", 0.698, 0.9159, 0.181], ["O", 0.7372, 0.1322, 0.0229], ["O", 0.9172, 0.5369, 0.049], ["O", 0.2195, 0.5358, 0.3919], ["O", 0.9476, 0.1888, 0.7424], ["Zr", 0.525, 0.0076, 0.1283], ["O", 0.6799, 0.6237, 0.1243], ["O", 0.6985, 0.2124, 0.7954], ["O", 0.1035, 0.218, 0.2143], ["Sc", 0.3639, 0.6764, 0.4499], ["Zr", 0.6193, 0.7555, 0.2495], ["Sc", 0.5112, 0.216, 0.3985], ["O", 0.004, 0.8165, 0.3959], ["O", 0.7557, 0.4236, 0.282], ["O", 0.1945, 0.1561, 0.7625], ["Zr", 0.2338, 0.6107, 0.1943], ["O", 0.5391, 0.3277, 0.2287], ["O", 0.8365, 0.1968, 0.3168], ["Zr", 0.2567, 0.0906, 0.585]]}, "structure_after_r2scan": {"lattice_angstrom": [[10.89, 0.091, -0.047], [0.091, 11.094, 0.076], [-0.047, 0.076, 10.953]], "sites_fractional": [["Zr", 0.8767, 0.3571, 0.4128], ["O", 0.4309, 0.3854, 0.0251], ["O", 0.1319, 0.9684, 0.6421], ["Zr", 0.8823, 0.5642, 0.6828], ["Sc", 0.7577, 0.5548, 0.9455], ["Zr", 0.0502, 0.8348, 0.2229], ["O", 0.6262, 0.1141, 0.2509], ["Sc", 0.0261, 0.6805, 0.9728], ["Sc", 0.7514, 0.8127, 0.7694], ["O", 0.1806, 0.0497, 0.4222], ["Sc", 0.0177, 0.1075, 0.3498], ["O", 0.7002, 0.544, 0.6097], ["O", 0.6661, 0.9868, 0.7018], ["Sc", 0.8507, 0.5693, 0.2228], ["Sc", 0.3177, 0.9501, 0.3311], ["Sc", 0.2854, 0.8161, 0.9424], ["Zr", 0.205, 0.6188, 0.7177], ["O", 0.8981, 0.0238, 0.4869], ["Sc", 0.9962, 0.8676, 0.5734], ["O", 0.6709, 0.3956, 0.0214], ["O", 0.1717, 0.97, 0.1968], ["O", 0.5077, 0.1445, 0.9815], ["O", 0.2396, 0.2964, 0.5746], ["Zr", 0.1821, 0.3523, 0.3748], ["O", 0.3867, 0.8523, 0.487], ["O", 0.3869, 0.0884, 0.2119], ["Sc", 0.5441, 0.3116, 0.9022], ["O", 0.0566, 0.5002, 0.703], ["O", 0.3667, 0.584, 0.6153], ["O", 0.7979, 0.2848, 0.564], ["O", 0.3659, 0.6635, 0.8496], ["O", 0.8456, 0.739, 0.6093], ["O", 0.5881, 0.7745, 0.6391], ["O", 0.5294, 0.6514, 0.3784], ["Zr", 0.8046, 0.1005, 0.627], ["O", 0.4578, 0.8608, 0.2183], ["O", 0.9249, 0.5229, 0.4927], ["O", 0.9448, 0.815, 0.0664], ["O", 0.1248, 0.7086, 0.5789], ["Sc", 0.1172, 0.3259, 0.7486], ["O", 0.6452, 0.8707, 0.4184], ["O", 0.5324, 0.4491, 0.7753], ["O", 0.9005, 0.9477, 0.7216], ["Zr", 0.1263, 0.094, 0.0722], ["Sc", 0.8367, 0.9643, 0.0593], ["O", 0.226, 0.4108, 0.1892], ["O", 0.399, 0.5949, 0.1219], ["Zr", 0.0489, 0.3933, 0.0967], ["O", 0.2627, 0.1947, 0.0129], ["Sc", 0.0518, 0.0312, 0.7947], ["O", 0.0448, 0.3228, 0.9196], ["O", 0.8143, 0.43, 0.8066], ["Sc", 0.669, 0.3724, 0.6595], ["O", 0.9973, 0.429, 0.2786], ["O", 0.2407, 0.7559, 0.3175], ["Zr", 0.5329, 0.9501, 0.5614], ["O", 0.3418, 0.2776, 0.3493], ["O", 0.0351, 0.2619, 0.4504], ["O", 0.2612, 0.4416, 0.7931], ["O", 0.6562, 0.093, 0.4954], ["O", 0.8864, 0.6679, 0.84], ["O", 0.729, 0.9121, 0.9217], ["Sc", 0.3599, 0.2686, 0.1623], ["O", 0.9262, 0.9907, 0.2299], ["O", 0.5285, 0.3282, 0.5457], ["O", 0.1946, 0.98, 0.9232], ["O", 0.0357, 0.6467, 0.2348], ["O", 0.4229, 0.2409, 0.7802], ["Sc", 0.6358, 0.0543, 0.8701], ["Sc", 0.0552, 0.6361, 0.4258], ["Sc", 0.326, 0.5126, 0.9526], ["Zr", 0.7247, 0.2584, 0.1746], ["O", 0.6514, 0.6724, 0.8541], ["O", 0.8882, 0.298, 0.0844], ["Sc", 0.7517, 0.009, 0.347], ["Zr", 0.3477, 0.0949, 0.8705], ["O", 0.1553, 0.539, 0.0182], ["Sc", 0.6942, 0.6969, 0.4991], ["O", 0.3946, 0.0102, 0.7009], ["Sc", 0.5206, 0.6331, 0.739], ["O", 0.4351, 0.9369, 0.9583], ["O", 0.1852, 0.7569, 0.0808], ["O", 0.141, 0.7407, 0.8375], ["Sc", 0.3886, 0.378, 0.6565], ["Zr", 0.8644, 0.252, 0.9044], ["O", 0.7764, 0.6927, 0.3315], ["Sc", 0.5523, 0.481, 0.1452], ["O", 0.4162, 0.075, 0.4682], ["O", 0.9702, 0.0791, 0.9673], ["O", 0.6918, 0.9097, 0.1735], ["O", 0.7414, 0.1345, 0.0187], ["O", 0.9164, 0.5386, 0.0505], ["O", 0.2185, 0.5353, 0.3928], ["O", 0.9453, 0.1862, 0.7422], ["Zr", 0.5204, 0.0044, 0.1261], ["O", 0.677, 0.621, 0.1241], ["O", 0.6967, 0.217, 0.7933], ["O", 0.1023, 0.2165, 0.2083], ["Sc", 0.3609, 0.6827, 0.4523], ["Zr", 0.6149, 0.7535, 0.2466], ["Sc", 0.5164, 0.2144, 0.401], ["O", 0.0023, 0.8136, 0.3987], ["O", 0.7521, 0.4222, 0.2776], ["O", 0.1931, 0.1559, 0.7618], ["Zr", 0.2319, 0.6094, 0.1977], ["O", 0.5393, 0.3219, 0.2307], ["O", 0.8369, 0.1981, 0.3159], ["Zr", 0.2583, 0.0929, 0.5858]]}, "run_times": ["r²SCAN and HSE06 on the channel's crystal in our DFT code (8 atoms): 40 s on 16 vCPUs (AMD EPYC).", "melt, quench and vibrations of the glass with PET-MAD, 6 runs (108 atoms): 1,836 to 2,384 s each on 4 vCPUs (AMD EPYC).", "r²SCAN relaxation of the glass in our DFT code, 6 runs (108 atoms): 117 to 609 s each on 16 vCPUs (AMD EPYC, Intel Xeon).", "levels of the glass in our DFT code, once with HSE06 and twice with dielectric-dependent PBE0, 6 runs (108 atoms): 247 to 283 s each on 16 vCPUs (AMD EPYC).", "melt and quench of the insulator on the channel with PET-MAD, 10 runs (220 atoms): 506 to 2,006 s each on 16 vCPUs (AMD EPYC, Intel Xeon).", "r²SCAN relaxation of the stack in our DFT code, 10 runs (220 atoms): 151 to 475 s each on 16 vCPUs (AMD EPYC, Intel Xeon)."]}